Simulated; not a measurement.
{"fragment": "Ni(Me-amd)2", "formula": "NiC8H18N4", "covered_by": "Si*, 4 in the cell, or 2.6 a nm²", "abbreviations": {"Me-amd": "N,N'-dimethylacetamidinate, C4H9N2"}, "face": "NiSi(111)", "about": "Part of a network of reactions for the thermal atomic layer deposition of NiSi on itself. The slab was cut from the crystal at rev-vdW-DF2's lattice (a = 5.156, b = 3.364, c = 5.600 Å), and is 8.2 Å thick, with its lowest 57% of atoms held and Ni and Si outermost. In rev-vdW-DF2 it had the lowest surface energy, by only 1 to 3%, of 39 endings of 9 low-index faces that aren't polar, each in its smallest cell, at chemical potentials midway between those of the film's equilibria with its two neighbouring solids. In rev-vdW-DF2's tests of this slab with Cl, CO and an adatom, a finer k-mesh than the energies' moved an energy of adsorption by up to 0.01 eV (0.8%), a wider cell (where the site was the same) by 0.009 eV (0.7%), and more held layers by 0.03 eV (2.3%), where the percentages are of those energies' mean size.", "method": "Plane-wave PAW DFT in our DFT code. rev-vdW-DF2 made the structures and vibrations, from starts that learned potentials proposed, and r²SCAN+rVV10, optB88-vdW and RPBE are single points on those structures. optB88-vdW is close kin to rev-vdW-DF2, so their agreement shows little. RPBE has no dispersion, so it binds large fragments too weakly, to the slab and to each other. A star marks what is adsorbed. Energies are electronic, with no zero-point energy unless they say so. PET-MAD ran with D3 dispersion. The slab is Ni56Si64, with its lowest 68 atoms held, in a cell of 1.54 nm² by 27.5 Å, with a dipole correction. Its k-mesh is 2×2 shifted for structures and 3×3 shifted for energies, which are extrapolated from a Gaussian smearing of 0.2 eV. Each energy had a search for lower electronic states. rev-vdW-DF2's also tested for a magnet, and the other methods have spin only where it found one. In a bond or a structure the slab's atoms are marked (s) and the layer's (l), and z is from the slab's highest atom under the layer alone. Atoms count as bonded within 1.22 times the sum of their covalent radii plus 0.1 Å, and hollows of different stacking aren't told apart. Wavenumbers are with the slab held still, so by the reduced mass the stretch of a bond to one of its atoms is too low, by up to about half where that atom is much the lighter. The layer is held still too, so the stretch of a heavy atom's bond to one of its light atoms can be several times too low. The layer serves as the surface. Its atoms stay near their places in the lowest arrangement found in which all touch the slab, and none of the slab's moves by over about 1.8 Å. Each energy is taken against that layer alone. Whatever the equation names is added to the whole layer. Whether such a layer would form, or last at a process's temperature, isn't tested here.", "the_layer_alone_in_rev-vdW-DF2": {"copies_by_their_bonds": {"Si to 2 Ni and 3 Si": 4}}, "known_errors": ["Against 9 binding energies of H, O and small molecules on Ru, Rh and Ir, derived from measurements, the mean absolute error was 0.33 eV (29% of the mean size) in rev-vdW-DF2, 0.49 (43%) in r²SCAN+rVV10, 0.33 (29%) in optB88-vdW and 0.29 (25%) in RPBE. In rev-vdW-DF2, all of them were too strong. RPBE's error is mostly that of NH₃ and two alkanes, which it binds too weakly or not at all. In rev-vdW-DF2, 7 differences between them of over 0.2 eV (0.61 on average) were 25% off, and 100% had the right sign. So rev-vdW-DF2 missed our pass mark (0.2 eV and 25%, with differences under 50% off and 85% right in sign). Trends between faces are barely tested. No measured case had a halogen, a precursor or a large ligand, or was on Mo or a compound.", "In all 26 whole reactions that were checked against tabulated enthalpies (of metal halides, carbonyls and RuO₄), all four methods put the way from the gaseous precursor to the film too far uphill, by a mean 1.6 to 1.9 eV a molecule (47% to 57% of the mean size). Their spread doesn't show this error, and how it's shared among the steps is unknown.", "That check is of clean faces. Among spectators only two values were checked, water's binding among O on Ru and CO's barrier to burning among O on Rh (with 0.44 of a layer, against the measured 0.5), and the mean absolute error was 0.18 eV (20% of the mean size) in rev-vdW-DF2, 0.33 (37%) in r²SCAN+rVV10, 0.18 (21%) in optB88-vdW and 0.27 (30%) in RPBE. These are too few for a pass.", "A lower arrangement may exist. A fragment that is no step's reactant has seldom had such a start.", "Of 161 random states and tops on covered faces, a search twice as long from another seed found one lower by over 0.1 eV for 29 (18%), by 1.12 eV at most, and only a higher one for 25. It found one for 1 of the 2 that had none.", "In 14 random cases with no spin in the narrower cells, VASP's r²SCAN+rVV10 gave the saddles' heights over their two ends within 0.008 eV of this program's on average (1.0% of their mean size), and 0.04 eV at worst."], "search": "The learned potential PET-MAD relaxed 112 starts, and then 96 changes to the lowest. The starts brought the free molecule down onto the layer, and as that could bond its centre to the surface, 72 more were docked. Another learned potential relaxed the lowest again, with more starts. DFT relaxed 5 of the proposed structures. The given state is from one that was taken from the path of a step.", "reaction": "Ni(Me-amd)2(g) → Ni(Me-amd)2*", "its_energy_eV": {"clean": {"rev-vdW-DF2": -4.87, "r²SCAN+rVV10": -5.34, "optB88-vdW": -4.96, "RPBE": -2.36}}, "in_rev-vdW-DF2": {"bonded": "Ni to 3 Si; N to 1 Si (×2)", "bonded_on_the_clean_face": "Ni to 3 Si; N to 1 Si (×2)", "bonds_to_the_slab_Å": {"Ni1–Si(s)": [2.26, 2.32, 2.33], "N6–Si(l)": [1.81], "N21–Si(l)": [1.81]}, "own_bonds_Å": {"C2–N6": 1.47, "N6–C7": 1.37, "C7–C8": 1.51, "Ni1–N12": 2.0, "C7–N12": 1.31, "N12–C13": 1.46, "C17–N21": 1.47, "N21–C22": 1.37, "C22–C23": 1.51, "Ni1–N27": 2.07, "C22–N27": 1.32, "N27–C28": 1.47}, "bader_charge_e": -1.35, "bader_charges_e": {"Ni1": 0.04, "C2": 0.32, "N6": -1.42, "C7": 1.03, "C8": 0.01, "N12": -1.12, "C13": 0.32, "C17": 0.33, "N21": -1.41, "C22": 1.01, "C23": 0.01, "N27": -1.09, "C28": 0.32}, "work_function_eV": {"the_layer_alone": 4.86, "with_it": 3.23}, "structure_Å": "Ni1 0.00 0.00 1.03; C2 -3.51 -2.10 3.24; H3 -3.15 -2.18 4.28; H4 -3.45 -3.10 2.79; H5 -4.57 -1.79 3.24; N6 -2.65 -1.20 2.46; C7 -2.25 0.00 2.98; C8 -3.01 0.58 4.15; H9 -2.40 0.58 5.06; H10 -3.94 0.04 4.34; H11 -3.26 1.63 3.93; N12 -1.25 0.65 2.44; C13 -0.88 1.95 2.99; H14 -1.68 2.70 2.86; H15 -0.64 1.89 4.07; H16 0.00 2.33 2.46; C17 3.18 2.75 3.36; H18 2.42 3.11 4.07; H19 4.11 2.53 3.91; H20 3.39 3.56 2.65; N21 2.68 1.60 2.59; C22 2.11 0.52 3.22; C23 2.42 0.28 4.68; H24 2.89 1.15 5.15; H25 1.52 0.01 5.24; H26 3.13 -0.56 4.76; N27 1.36 -0.33 2.55; C28 0.98 -1.57 3.22; H29 0.57 -2.27 2.47; H30 0.19 -1.40 3.98; H31 1.83 -2.07 3.70; Si(s) -1.60 0.10 -0.67; Si(s) 1.34 1.00 -0.50; Si(s) 0.99 -1.57 -0.36; Si(l) -2.56 -1.60 0.70; Si(l) 3.18 1.46 0.86"}, "run_times": ["a search for a fragment's layers with the learned potential PET-MAD (148 atoms): 4,664 s on 16 vCPUs (AMD EPYC).", "anneals by molecular dynamics, and relaxations with a learned potential, and not DFT (124 atoms): 151 s on one shared H100.", "relaxations with a learned potential, and not DFT, 2 runs (124 to 155 atoms): 2 to 74 s each on one shared H100.", "rev-vdW-DF2 relaxation of a slab in our DFT code, 7 runs (124 to 155 atoms): 128 to 1,112 s each on 16 vCPUs (AMD EPYC, Intel Xeon).", "rev-vdW-DF2 single point on a slab in our DFT code, with a search for lower electronic states, 4 runs (124 to 155 atoms): 51 to 1,075 s each on 16 vCPUs (AMD EPYC, Intel Xeon).", "a search for a fragment's poses with the learned potential PET-MAD (155 atoms): 2,511 s on 16 vCPUs (AMD EPYC).", "r²SCAN+rVV10 single point on a slab in our DFT code, with a search for lower electronic states, 2 runs (124 to 155 atoms): 278 to 375 s each on 16 vCPUs (AMD EPYC).", "optB88-vdW single point on a slab in our DFT code, with a search for lower electronic states, 2 runs (124 to 155 atoms): 151 to 157 s each on 16 vCPUs (AMD EPYC).", "RPBE single point on a slab in our DFT code, with a search for lower electronic states, 2 runs (124 to 155 atoms): 109 to 141 s each on 16 vCPUs (AMD EPYC, Intel Xeon).", "rev-vdW-DF2 force constants of an adsorbate by finite differences in our DFT code, 6 runs (155 atoms): 818 to 1,789 s each on 16 vCPUs (AMD EPYC, Intel Xeon)."]}